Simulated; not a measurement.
{"formula": "SrNi2Pt", "space_group": "R-3m", "property": "orbital make-up of the electronic states", "method": {"name": "r²SCAN, with Löwdin's projections of the states", "program": "our DFT code", "known_error": "In our tests on 61 crystals, our DFT code and VASP agreed within 0.05 eV on a centre and 1 point on a share nine times in ten, but another choice of orbitals often changes a share by 10 to 60% of itself, and typically moves a centre by 0.1 eV, or by 0.3 for an early metal's d and 0.7 for a metal's p."}, "notes": ["Our DFT code projects the states on free atoms' orbitals, made orthogonal by Löwdin's method, and our own script averages over energy, so counts and shares are approximate.", "A shell's centre is the mean energy of the middle 80% of its filled states, over all its element's atoms, and its marks are the means around their 10% and 90% points. Its count includes its share of the bonds, so a formally empty shell has one too.", "Energies are from the Fermi level, and states are counted down to −12 eV. A shell may have gaps between its marks, so its centre is a mean and needn't be a level. Weight in a distant band can pull a mark far out, and the centre too.", "Densities of states are of both spins, and are converged to about 5%, except beside narrow peaks and in dips. Those at the Fermi level are averaged over about 0.1 eV, so beside a steep edge they take in its tail.", "The rest of the states lies in shells that aren't named, such as most elements' outer s, or in no orbital, as between the atoms. Most metals' empty p shells aren't projected on, so their neighbours' counts and shares take in part of that weight.", "The empty d shell of Sr is projected on for the shares, and not for the counts.", "The d shell of Sr is wide enough to take in part of the neighbours' states, so its weight at the Fermi level can be too high.", "These states are calculated without spin–orbit coupling, which would split Pt 5d."], "structure": {"cell": {"a": 4.215, "c": 15.156}, "sites": [["Sr", "3a", 0, 0, 0], ["Ni", "6c", 0, 0, 0.1847], ["Pt", "3b", 0, 0, 0.5]], "relaxed_in": "r²SCAN", "starting_structure": "a calculated one from the Alexandria database"}, "values": {"filled_shells": {"Ni 3d": {"electrons_per_atom": 8.9, "centre_eV": -1.56, "lower_mark_eV": -3.6, "upper_mark_eV": -0.6}, "Pt 5d": {"electrons_per_atom": 9.1, "centre_eV": -3.63, "lower_mark_eV": -5.1, "upper_mark_eV": -1.1}}, "states_at_the_fermi_level_per_eV_per_atom": 0.64, "mean_states_per_eV_per_atom_in_ranges_from_the_fermi_level": {"−1.5 to 0 eV": 2.02, "−0.3 to 0 eV": 0.49, "0 to 0.3 eV": 0.7, "0 to 1.5 eV": 0.51}, "shares_at_the_fermi_level_percent": {"Ni 3d": 62, "Pt 5d": 22, "Sr 4d": 4, "the rest": 11}, "states_at_the_fermi_level_per_eV_per_atom_of_its_element": {"Sr 4d": 0.11, "Ni 3d": 0.79, "Pt 5d": 0.57}}, "ground_state": {"method": "r²SCAN", "program": "our DFT code", "energy_above_hull_meV_per_atom": 114, "magnetic_order": "none"}, "notes_on_the_results": {"notes": ["Within 1.5 eV of the Fermi level the density of states, per eV and atom and averaged over about 0.1 eV, is highest (3.55) at −1.25 eV. It stays above half of that from −1.53 to −1.02 eV, which reaches beyond those 1.5 eV. Within 1.5 eV of the Fermi level it is lowest (0.36) at +0.90 eV."]}, "run_times": {"this_property": ["Our DFT code, r²SCAN single point with density of states, 2 runs (4 atoms, 10×10×10 k-mesh, 19×19×19 k-mesh for the density of states): 19 to 21 s each on 16 vCPUs (Intel Xeon).", "Of these, the runs added for the analysis of the shells (methods run: r²SCAN) used 5.6 vCPU-minutes.", "Of these, the runs added for the analysis of the Fermi level (methods run: r²SCAN) used 5.1 vCPU-minutes.", "A calculation may also rest on runs that weren't added for it."]}}